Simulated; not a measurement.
{"formula": "Sr2Mg3Cd", "space_group": "R-3m", "property": "optical response and colour of a metal", "method": {"name": "r²SCAN", "program": "dft", "known_error": "In our tests on 21 metals, its reflectance near 633 nm missed the measured one by 4 percentage points in the median, but by 19 to 28 in copper, TiN and AuAl₂, and in an earlier test by 38 in VN."}, "notes": ["The spectrum is that of independent particles, without local fields or spin–orbit coupling. The free electrons' damping isn't calculated, but taken as 0.1 eV. The transitions between bands are smeared by 0.1 eV, and their lifetimes, which would smooth peaks and dips, are left out.", "A reflectance is a flat surface's at normal incidence, and the colour is that of its mirror reflection in daylight. They and ε are means over polarisations. The film is free-standing and has that mean ε, and the sunlight is AM1.5G. The sphere is far smaller than the wavelength, and a value for a range is a mean over photon energy. The dip is the lowest clear local minimum from 390 to 750 nm, and its place is only rough.", "The lowest plasmon is taken as the first energy at which ε₁ rises through zero with an ε₂ under 2, or under 5 if that zero is sharp. The strongest peak of energy loss can lie far higher. Over 8 eV ε₁ often grazes zero, so the plasmon can be many eV wide, and another zero could have counted. Its energy hasn't been tested against measurement."], "caution": "The crystal's structure or ground state is in some doubt; see the notes after the results.", "values": {"unscreened_plasma_energy_of_free_electrons_eV": 4.57, "least_unscreened_plasma_energy_over_polarisations_eV": 4.51, "polarisation_of_plasmon_and_onset": "none, as they are those of the mean ε", "lowest_plasmon_eV": 9.41, "interband_onset_eV": null, "reflectance_percent": {"450 nm": 52, "550 nm": 76, "633 nm": 81, "650 nm": 81}, "permittivity_at_633_nm": {"ε1": -14, "ε2": 6.4}, "dip_in_reflectance": {"wavelength_nm": 390, "reflectance_percent": 46}, "interband_ε2": {"0.5 eV": 62, "0.75 eV": 51, "1 eV": 36, "1.25 eV": 20, "1.5 eV": 15, "2 eV": 5.7, "3 eV": 5.4, "5 eV": 2.4}, "plasmonic_quality_−ε1/ε2_at_633_nm": 2.1, "colour_CIELAB": {"L*": 89, "a*": -3, "b*": 18, "C*": 18}, "sunlight_absorbed_by_an_opaque_piece_percent": 25, "daylight_through_a_10_nm_film_percent": 50, "width_of_hyperbolic_range_eV": 0.0, "absorption_of_a_small_sphere_in_water_um2_per_um3": {"400 to 700 nm": 39, "700 to 1350 nm": 3.5}, "mean_interband_ε2_from_800_to_2500_nm": 35}, "structure": {"cell": {"a": 6.335, "c": 15.613}, "sites": [["Sr", "6c", 0, 0, 0.3739], ["Mg", "9d", 0.5, 0, 0.5], ["Cd", "3a", 0, 0, 0]], "relaxed_in": "r²SCAN", "starting_structure": "a calculated one, made by putting other elements into a structure from the Materials Project or the Crystallography Open Database and relaxing it with the learned potential PET-OMat"}, "ground_state": {"method": "r²SCAN", "program": "dft", "energy_above_hull_meV_per_atom": 15, "magnetic_order": "none"}, "notes_on_the_results": {"notes": ["The free electrons' plasma energy is 4.57 eV (4.5 across c and 4.7 along c). With the transitions between bands, the lowest plasmon lies at 9.41 eV, where the mean ε₁ rises through zero and ε₂, with the free electrons' part, is 0.41.", "Up to 8 eV, the mean ε₂ of the transitions between bands has a local peak of 6.1 at 3.4 eV. It is already over 1 at 0.3 eV, the lowest energy that is looked at, so no onset is given. A clear window, in which it stays under 1 just above the plasmon, is looked for only where the plasmon lies under 5 eV.", "At 633 nm, depending on the polarisation, it reflects 80% across c and 83% along c, a contrast of 3 points.", "Between 0.5 and 5 eV, a small sphere of it in water absorbs with its most prominent peak at 2.68 eV, where its cross-section for each volume is 68 μm² per μm³ and ε is −4.0 + 3.9i. By 5 eV that cross-section has risen further, to 179. The sphere's plasmon needs ε₁ near −3.5 and a small ε₂.", "The remaining notes are on the crystal's structure and ground state.", "The crystal lies 15 meV per atom above another structure of this formula, one built by analogy with a form of Th₂Mg₃Cd, in space group P6_3/mmc."]}, "run_times": {"this_property": ["r²SCAN single point with independent-particle optics (6 atoms, 7×7×7 k-mesh, 99 bands, k·p interpolation between the k-points): 65 s on 4 vCPUs (Intel Xeon)."]}}